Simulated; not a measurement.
{"formula": "CdInAsS", "space_group": "R3m", "property": "vacancy", "of": {"defect": "Cd vacancy", "charge": 0}, "method": {"name": "r²SCAN+rVV10 supercell, relaxed in a fixed cell", "program": "dft", "known_error": "In 25 pure metals the vacancy's energy was 0.3 eV from the measured one on average and up to 1.1 eV off, and five vacancies other than O's in compounds with a gap were 0.2 to 1.1 eV too low; no alloy or metallic compound was checked, and of magnetic compounds only two oxides, whose O vacancies were 0.3 and 0.9 eV too high."}, "notes": ["It is in a supercell of 64 atoms that repeats every 11.9 Å.", "In the compound the chemical potential of Cd is at most its element's, and wherever it is lower, the vacancy costs less by as much.", "This functional tends to spread holes that may really be localised, with a distortion and a deep level, and no starting structure was made to localise a single one.", "Only the neutral defect was calculated, though in a crystal with a gap a charged one may cost less."], "caution": "Some of these results are doubtful; see the notes after them.", "values": {"formation_energy_with_its_atom_put_in_its_element_eV": 2.93, "the_same_with_no_atom_moved_eV": 3.39, "element_as": "hcp Cd (space group P6_3/mmc)", "change_of_net_moment_muB": 0.0}, "structure": {"cell": {"a": 4.232, "c": 20.628}, "sites": [["Cd", "3a", 0, 0, 0], ["In", "3a", 0, 0, 0.4981], ["As", "3a", 0, 0, 0.8733], ["S", "3a", 0, 0, 0.3753]], "relaxed_in": "r²SCAN+rVV10", "starting_structure": "a calculated one, made by putting other elements into a structure from the Materials Project or the Crystallography Open Database and relaxing it with the learned potential PET-OMat"}, "ground_state": {"method": "r²SCAN+rVV10", "program": "dft", "energy_above_hull_meV_per_atom": 20, "magnetic_order": "none"}, "notes_on_the_results": {"notes": ["Relaxing moves the nearest atoms: 3 S by 0.07 Å inwards; 1 As by 0.43 Å inwards.", "The crystal's gap in r²SCAN+rVV10 is 0.53 eV, and the vacancy leaves 2.0 holes in the valence band or near it. Electrons or holes crowd the band of so small a cell, and an estimate of that, 0.23 eV, has been taken off the energy. Even so, the vacancy's energy can lie 0.5 eV from a lone one's.", "A learned potential (PET-OMat) gave DFT its first guess, and found no other low minimum by pushing the atoms around this vacancy. From the undistorted crystal, DFT reached the same energy. Two further starting structures for DFT had a new bond between two of the vacancy's anions. Those gave no clearly lower form. Also relaxed: the same site from a starting structure with bonded anions, 1.03 eV higher (its largest move is As's 1.34 Å and its shortest new contact is As–S at 2.46 Å); the same site from a starting structure with bonded anions, 1.38 eV higher (its largest move is S's 1.08 Å and its shortest new contact is S–S at 2.11 Å).", "The remaining notes are on the crystal's structure and ground state.", "At its size, the gap in r²SCAN+rVV10 is typically 20 to 40% too narrow, by our tests, and can be under half the real one."]}, "run_times": {"this_property": ["The learned potential PET-OMat, relaxations of a supercell with a vacancy (63 atoms, 1 defect position): 43 s on 16 vCPUs (AMD EPYC).", "r²SCAN+rVV10 relaxation in a fixed cell, 2 runs (63 atoms, 2×2×2 k-mesh, 6 steps): 2.5 to 4.8 min each on 4 vCPUs (Intel Xeon).", "r²SCAN+rVV10 relaxation in a fixed cell, 2 runs (2×2×2 k-mesh): 6 s (64 atoms, 5 steps) and 7 s (63 atoms, 11 steps) on one H100 GPU.", "r²SCAN+rVV10 relaxation in a fixed cell (63 atoms, 2×2×2 k-mesh, 6 steps): 57 s on 16 vCPUs (Intel Xeon 6975P-C).", "r²SCAN+rVV10 single point, 12 runs: from 6 s (4 atoms, 128 k-points) to 11 min (63 atoms, 2×2×2 k-mesh, spin-polarised) on 4 vCPUs, summing to 33 min.", "Together these used 3.1 vCPU-hours and 13 s of an H100.", "Its runs, timed or not, include those on the perfect crystal, but not any shared ones behind its element's energy."]}}